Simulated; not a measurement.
{"formula": "ZrMn5Al7", "space_group": "Cm", "property": "magnetic ground state among collinear orders", "method": {"name": "r²SCAN", "program": "dft", "known_error": "On metals of V to Ni other than oxides and halides in our tests, it told rightly whether a magnet has a net moment or is an antiferromagnet in 82 of 96, made strong magnets' net moments 14% too large on average, and gave moments to 13 of 22 that have no magnetic order. Its competing phases and elements may have used any of our builds. Put on one zero, their energies agreed within 0.13 meV per atom in nine of ten, but about one magnetic run in fifty ended in another state."}, "notes": ["The moments are spins alone, and a site's is that within a sphere whose radius is about 0.4 of its atom's shortest bond.", "A label such as Mn1 counts that element's sites, in the structure's order.", "Plain r²SCAN's moments in the antiferromagnetic metals that we tested were about right where the measured ones are large, but 1 to 2 μB too high where those are about 2 μB or less. Plain r²SCAN also gives moments, small or large, to many metals that have no magnetic order.", "r²SCAN's large moments on Mn made several metals' volumes over 5% too large in our tests."], "caution": "Some of these results are doubtful; see the notes after them.", "structure": {"cell": {"a": 10.091, "b": 8.669, "c": 5.135, "beta": 120.29}, "sites": [["Zr", "2a", 0, 0, 0], ["Mn", "2a", 0.2227, 0, 0.7179], ["Mn", "4b", 0.242, 0.2475, 0.5007], ["Mn", "4b", 0.2453, 0.254, 0.0032], ["Al", "2a", 0.33, 0, 0.3072], ["Al", "2a", 0.6508, 0, 0.6579], ["Al", "2a", 0.7694, 0, 0.277], ["Al", "4b", 0.4921, 0.158, 0.0032], ["Al", "4b", 0.4951, 0.2915, 0.5096]], "relaxed_in": "r²SCAN", "starting_structure": "a calculated one from the Alexandria database"}, "values": {"magnetic_order": "antiferromagnetic", "kind_of_order_is_decided_in_this_method": true, "net_moment_μB_per_formula_unit": 0.0, "site_moments_μB": {"Zr": [0.09, -0.09], "Mn1": [3.03, -3.03], "Mn2": [2.85, -2.85], "Mn3": [2.73, -2.73], "Al1": [0.06, -0.06], "Al3": [0.06, -0.06], "Al4": [0.06, -0.06]}, "list_of_orders": [{"order": "the ground state's order (spins opposed in half of the Mn–Mn pairs at 2.53 Å, half at 2.57 Å, none at 4.32 Å and 1/3 at 4.35 Å)", "energy_meV_per_magnetic_atom": -39}, {"order": "spins opposed in all of the Mn–Mn pairs at 2.53 Å, none at 2.57 Å, none at 4.32 Å and none at 4.35 Å", "energy_meV_per_magnetic_atom": -33}, {"order": "spins opposed in all of the Mn–Mn pairs at 2.53 Å, none at 2.57 Å, none at 4.32 Å and 2/3 at 4.35 Å", "energy_meV_per_magnetic_atom": -1.7}, {"order": "parallel spins", "energy_meV_per_magnetic_atom": 0}]}, "ground_state": {"method": "r²SCAN", "program": "dft", "energy_above_hull_meV_per_atom": 87}, "notes_on_the_results": {"notes": ["By their coarse meshes of k-points, the list's energies can be several meV off.", "The crystal's relaxation began in space group Imm2 with 13 atoms in the primitive cell, and didn't keep that symmetry.", "Spins are opposed in all of the Mn1–Mn2 pairs at 2.47 Å and in half of the Mn2–Mn3 pairs at 2.57 Å. The spins form (001) layers 1.0 to 2.2 Å apart, three up and three down.", "This is the lowest state found from 27 collinear starts. The list's distances and energies, per Mn, are from rougher runs with fewer k-points, on one structure from earlier in the search, far from the final one. With the two compared states relaxed and with the full k-points, this state lies 42 meV per Mn below parallel spins. The list leaves out further states, from +8.4 up.", "By our own fit to the orders' energies, the couplings compete. So a non-collinear order, which this search leaves out, may be lower."]}}